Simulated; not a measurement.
{"material": "amorphous SiO₂/largely crystalline HfO₂ with an oxide layer of 50% In and 50% Li", "family": "dipole layers between amorphous silica and largely crystalline hafnia", "design": {"dopant": "Li", "codopant": "In", "share": 50}, "added_cations_1e14_per_cm2": {"In": 3.63, "Li": 3.63}, "method": "Learned potentials made this structure. NEP89 quenched the two films, and PET-MAD relaxed them, and then, with every mass set to 25 u, melted the middle of the stack at 5000 K, held it at 3200 K for 4.5 ps, cooled it to 1400 K in 9 ps and then to 100 K, and relaxed it. r²SCAN at 500 eV (PAW, Γ point, dipole correction) then relaxed it for up to 12 steps, towards 0.12 eV/Å. Atoms tagged 0 stayed where the potentials put them, and those tagged 2 moved as one body. The undoped stacks' and crystalline oxides' values were calculated beforehand in the DFT code, with the same PAW files. A threshold shift is the vacuum step of a blank, which is the same stack with a layer of HfO₂, less this stack's.", "check_against_measurements": "This method missed its check: for six elements, differences between mean shifts were 0.32 V off, where 0.25 was allowed and predicting no change gives 0.44. That supports a large change's direction, and not its size. The other quantities are unchecked. No measured shift was compared for In. No measured shift was compared for Li.", "limits": "There is no silicon channel, gate metal or fixed charge, and the layer was put at the interface by hand. The potentials have no explicit long-range electrostatics. PET-MAD's energies favour large dipoles more than r²SCAN's do, so it probably exaggerates differences between layers. The slab's free faces can set its gap. The melt's height is fixed by an assumed volume for each oxide, which the added thickness mostly repeats.", "note": "This is one small glass. Its step scatters from glass to glass by 0.6 to 1.2 V, depending on the layer, so only the mean of many is a prediction. A state's shares are as the DFT code divides it among the atoms, and another division would give other shares.", "zero_of_the_shifts": "The blank only adds HfO₂ to HfO₂, which should shift nothing, yet its vacuum step lies 0.26 ± 0.05 V from that of the stack with no layer, for an unknown cause. So the zero of these shifts is unsure by about that much, and those from the blank were mostly more negative than the measured ones.", "threshold_shift_of_all_cells_V": {"mean": -0.662, "standard_error": 0.074, "cells": 127, "mean_from_the_stack_with_no_layer": -0.394}, "r2SCAN": {"vacuum_step_hafnia_less_silica_eV": -2.051, "slab_gap_eV": 2.706, "highest_filled_state_shares": {"O": 0.93, "Si": 0.05, "Hf": 0.0, "In": 0.0, "Li": 0.02}, "lowest_empty_state_shares": {"O": 0.53, "Si": 0.03, "Hf": 0.05, "In": 0.38, "Li": 0.01}, "threshold_shift_V": 0.458, "largest_force_left_eV_per_angstrom": 0.09, "dopants": {"In": {"effective_coordination_number": 4.69, "oxygen_bond_angstrom": 2.125, "share_of_its_oxygens_on_Si": 0.56, "share_of_its_oxygens_on_Hf": 0.44}, "Li": {"effective_coordination_number": 3.08, "oxygen_bond_angstrom": 1.978, "share_of_its_oxygens_on_Si": 0.73, "share_of_its_oxygens_on_Hf": 0.4}}, "Si_O_Si_bridges": 42, "oxygens_on_one_Si": 12, "O_O_bonds": 0}, "structure_from_the_learned_potentials": {"cell_angstrom": [10.5, 10.5, 28.0], "elements": "O O O Si O O Si O O Si Si Si O O Si Si O Si O Si O Si Si Si O O Si O Si O O O Si Si O O Si O O Si O O Si O O O O O O O O O O Si O Si Si O O Si O O O O O O O O Si O O O O O O O Hf Hf Hf Hf Hf Hf O Hf O Hf O O O O Hf O Hf O O O Hf O O Hf O O O O O O Hf Hf O O O O Hf Hf O O O O O O O O O O Hf O O O O O Hf Hf Hf Hf O Hf O Hf O O O O O Hf O O O In Li O Li Li O In In O O O Li In", "tags": "1001000010000011101111011111001000101000010000101111001100011000011101012112222121111112122211222211221111112121212121112122212122112222121212211111111111111111", "positions_angstrom": [[1.112, 10.104, 12.68], [1.394, 6.51, 7.419], [8.62, 4.161, 5.162], [0.559, 6.558, 11.1], [8.257, 10.079, 8.701], [5.277, 7.773, 5.634], [3.845, 8.242, 6.201], [9.301, 0.424, 6.6], [4.989, 8.228, 10.289], [4.896, 7.31, 8.912], [1.675, 0.043, 8.787], [8.517, 4.153, 8.29], [9.757, 8.275, 7.333], [2.667, 0.768, 7.75], [8.385, 0.155, 10.25], [7.587, 2.977, 10.378], [6.412, 2.131, 15.51], [6.628, 7.547, 6.487], [4.266, 5.91, 9.505], [2.485, 0.074, 11.866], [4.478, 2.066, 10.19], [1.608, 4.553, 15.242], [4.367, 3.67, 6.204], [4.706, 8.236, 11.949], [9.712, 9.886, 10.796], [10.222, 5.337, 11.782], [10.005, 4.323, 13.054], [0.207, 7.815, 12.072], [2.022, 5.938, 6.036], [6.277, 7.185, 8.054], [7.002, 10.348, 11.031], [3.202, 4.806, 6.07], [3.911, 0.792, 6.74], [8.727, 9.536, 7.251], [6.682, 2.422, 9.154], [3.847, 7.892, 7.805], [10.19, 9.331, 12.253], [3.892, 2.138, 5.782], [4.679, 3.568, 7.794], [0.535, 7.675, 8.14], [0.061, 2.708, 6.33], [8.458, 4.168, 13.543], [7.195, 4.681, 5.832], [7.486, 8.92, 6.42], [1.434, 8.998, 8.383], [0.747, 5.16, 5.32], [1.278, 4.428, 16.886], [3.81, 9.864, 5.959], [0.109, 7.007, 9.582], [8.596, 1.745, 10.72], [6.128, 8.514, 12.715], [2.213, 3.967, 9.737], [7.202, 4.192, 7.37], [10.064, 4.243, 5.981], [0.28, 4.903, 14.404], [3.127, 5.052, 10.392], [5.148, 2.332, 8.722], [7.341, 6.294, 5.771], [0.371, 0.977, 8.586], [4.973, 2.879, 11.599], [2.219, 0.095, 10.276], [2.702, 7.331, 5.447], [9.688, 4.899, 7.433], [8.979, 2.593, 8.406], [5.714, 4.137, 5.354], [2.163, 6.215, 11.112], [6.509, 3.432, 11.474], [8.252, 4.403, 9.859], [9.943, 1.676, 7.455], [4.63, 7.2, 16.426], [5.21, 1.019, 7.736], [3.78, 9.61, 12.045], [10.005, 0.972, 22.838], [4.184, 7.087, 12.929], [2.593, 1.575, 12.4], [1.256, 3.365, 20.822], [3.009, 4.783, 21.304], [1.256, 2.12, 22.41], [8.262, 7.365, 22.413], [3.231, 5.814, 17.248], [6.508, 4.784, 21.303], [8.221, 3.522, 18.62], [6.353, 9.899, 15.047], [8.307, 8.913, 18.705], [2.71, 5.726, 15.273], [3.008, 0.271, 17.108], [9.762, 7.622, 18.284], [8.267, 8.614, 20.831], [2.331, 3.221, 14.704], [1.258, 5.893, 21.023], [10.009, 10.029, 21.316], [1.26, 8.614, 20.83], [1.109, 3.361, 18.633], [1.795, 6.816, 18.134], [10.012, 8.661, 22.793], [3.007, 8.663, 22.786], [8.257, 2.118, 22.408], [3.006, 3.415, 22.779], [3.035, 9.499, 19.039], [6.253, 5.938, 17.304], [10.006, 3.414, 22.784], [4.757, 0.644, 21.02], [10.069, 10.001, 19.21], [4.403, 1.676, 17.599], [6.451, 9.835, 19.23], [4.574, 6.55, 18.658], [4.925, 8.51, 18.66], [7.009, 4.116, 14.871], [4.759, 5.897, 21.015], [1.634, 1.574, 17.927], [6.505, 3.414, 22.774], [3.0, 4.207, 19.014], [3.006, 10.031, 21.312], [6.356, 0.63, 16.822], [3.012, 6.22, 22.832], [6.507, 4.668, 19.172], [8.26, 0.641, 21.024], [10.02, 4.626, 19.167], [7.768, 4.453, 16.891], [3.061, 0.723, 15.202], [3.007, 0.974, 22.835], [8.275, 10.36, 17.223], [1.255, 0.642, 21.025], [4.755, 3.371, 20.82], [6.507, 10.032, 21.312], [6.77, 2.142, 18.38], [6.509, 6.221, 22.831], [10.33, 1.297, 15.428], [8.263, 3.365, 20.822], [8.26, 5.894, 21.02], [10.229, 0.64, 17.189], [4.946, 3.234, 18.665], [4.756, 2.12, 22.404], [4.76, 7.367, 22.41], [10.008, 6.219, 22.836], [10.009, 4.78, 21.308], [6.714, 6.124, 15.303], [1.259, 7.366, 22.414], [5.213, 4.094, 14.121], [6.51, 8.663, 22.784], [4.815, 9.764, 17.083], [4.758, 8.619, 20.828], [6.505, 0.974, 22.832], [1.065, 8.521, 18.701], [0.173, 2.929, 12.614], [9.079, 9.689, 13.335], [5.173, 1.688, 12.7], [5.533, 7.824, 14.657], [1.374, 2.899, 11.032], [4.009, 4.232, 11.632], [5.234, 10.458, 10.433], [10.485, 5.983, 17.83], [4.831, 4.421, 17.059], [1.137, 1.609, 13.941], [4.302, 2.26, 14.511], [1.202, 9.656, 17.033], [6.889, 7.654, 18.049], [9.755, 2.3, 18.22], [3.913, 5.323, 13.436], [7.106, 10.308, 13.153]]}, "structure_after_r2SCAN": {"cell_angstrom": [10.5, 10.5, 28.0], "elements": "O O O Si O O Si O O Si Si Si O O Si Si O Si O Si O Si Si Si O O Si O Si O O O Si Si O O Si O O Si O O Si O O O O O O O O O O Si O Si Si O O Si O O O O O O O O Si O O O O O O O Hf Hf Hf Hf Hf Hf O Hf O Hf O O O O Hf O Hf O O O Hf O O Hf O O O O O O Hf Hf O O O O Hf Hf O O O O O O O O O O Hf O O O O O Hf Hf Hf Hf O Hf O Hf O O O O O Hf O O O In Li O Li Li O In In O O O Li In", "tags": "1001000010000011101111011111001000101000010000101111001100011000011101012112222121111112122211222211221111112121212121112122212122112222121212211111111111111111", "positions_angstrom": [[1.17, 10.214, 12.68], [1.394, 6.51, 7.419], [8.62, 4.161, 5.162], [0.58, 6.646, 11.075], [8.257, 10.079, 8.701], [5.277, 7.773, 5.634], [3.845, 8.242, 6.201], [9.301, 0.424, 6.6], [4.977, 8.274, 10.257], [4.896, 7.31, 8.912], [1.675, 0.043, 8.787], [8.517, 4.153, 8.29], [9.757, 8.275, 7.333], [2.667, 0.768, 7.75], [8.4, 0.198, 10.23], [7.564, 3.001, 10.38], [6.407, 2.379, 15.447], [6.628, 7.547, 6.487], [4.275, 5.92, 9.493], [2.52, 0.186, 11.829], [4.464, 2.086, 10.182], [1.607, 4.789, 15.112], [4.367, 3.67, 6.204], [4.722, 8.365, 11.901], [9.732, 9.957, 10.801], [10.17, 5.477, 11.719], [9.986, 4.458, 12.97], [0.32, 7.922, 12.045], [2.022, 5.938, 6.036], [6.277, 7.185, 8.054], [7.005, 10.406, 10.999], [3.202, 4.806, 6.07], [3.911, 0.792, 6.74], [8.727, 9.536, 7.251], [6.681, 2.406, 9.159], [3.847, 7.892, 7.805], [10.262, 9.417, 12.247], [3.892, 2.138, 5.782], [4.679, 3.568, 7.794], [0.535, 7.675, 8.14], [0.061, 2.708, 6.33], [8.439, 4.31, 13.441], [7.195, 4.681, 5.832], [7.486, 8.92, 6.42], [1.434, 8.998, 8.383], [0.747, 5.16, 5.32], [1.279, 4.658, 16.751], [3.81, 9.864, 5.959], [0.09, 7.047, 9.573], [8.594, 1.787, 10.734], [6.163, 8.599, 12.656], [2.185, 4.024, 9.654], [7.202, 4.192, 7.37], [10.064, 4.243, 5.981], [0.258, 5.084, 14.3], [3.101, 5.084, 10.337], [5.148, 2.332, 8.722], [7.341, 6.294, 5.771], [0.371, 0.977, 8.586], [4.922, 2.939, 11.574], [2.235, 0.056, 10.259], [2.702, 7.331, 5.447], [9.688, 4.899, 7.433], [8.979, 2.593, 8.406], [5.714, 4.137, 5.354], [2.168, 6.254, 11.082], [6.466, 3.477, 11.445], [8.238, 4.414, 9.851], [9.943, 1.676, 7.455], [4.616, 7.448, 16.345], [5.21, 1.019, 7.736], [3.873, 9.79, 12.005], [9.995, 1.238, 22.673], [4.126, 7.283, 12.91], [2.559, 1.728, 12.234], [1.246, 3.631, 20.657], [2.998, 5.049, 21.138], [1.245, 2.386, 22.245], [8.251, 7.631, 22.248], [3.214, 6.048, 17.134], [6.497, 5.05, 21.138], [8.217, 3.761, 18.474], [6.388, 10.097, 14.972], [8.299, 9.172, 18.542], [2.687, 5.98, 15.157], [2.983, 0.509, 16.97], [9.746, 7.879, 18.139], [8.257, 8.88, 20.665], [2.354, 3.47, 14.574], [1.247, 6.159, 20.858], [9.998, 10.295, 21.151], [1.249, 8.88, 20.665], [1.09, 3.609, 18.485], [1.773, 7.068, 17.99], [10.001, 8.927, 22.627], [2.997, 8.929, 22.621], [8.247, 2.384, 22.243], [2.995, 3.681, 22.613], [3.016, 9.764, 18.889], [6.249, 6.181, 17.193], [9.996, 3.68, 22.618], [4.746, 0.91, 20.854], [10.06, 10.26, 19.055], [4.386, 1.928, 17.432], [6.429, 10.114, 19.048], [4.562, 6.785, 18.536], [4.91, 8.748, 18.495], [6.999, 4.352, 14.764], [4.748, 6.163, 20.85], [1.623, 1.832, 17.774], [6.494, 3.68, 22.609], [2.99, 4.467, 18.867], [2.995, 10.297, 21.147], [6.35, 0.844, 16.708], [3.002, 6.486, 22.666], [6.5, 4.923, 19.021], [8.249, 0.907, 20.859], [10.006, 4.892, 19.007], [7.767, 4.69, 16.76], [3.004, 0.963, 15.068], [2.996, 1.24, 22.669], [8.284, 10.624, 17.084], [1.244, 0.908, 20.86], [4.744, 3.637, 20.654], [6.496, 10.298, 21.146], [6.753, 2.396, 18.262], [6.498, 6.487, 22.665], [10.301, 1.568, 15.282], [8.252, 3.631, 20.657], [8.249, 6.16, 20.854], [10.229, 0.9, 17.033], [4.942, 3.47, 18.51], [4.745, 2.386, 22.239], [4.75, 7.633, 22.244], [9.997, 6.485, 22.67], [9.998, 5.046, 21.142], [6.713, 6.364, 15.205], [1.248, 7.632, 22.249], [5.211, 4.346, 14.036], [6.499, 8.929, 22.618], [4.776, 10.002, 16.922], [4.748, 8.885, 20.662], [6.494, 1.24, 22.667], [1.049, 8.774, 18.538], [0.166, 3.074, 12.535], [9.142, 9.728, 13.338], [5.11, 1.818, 12.731], [5.494, 8.011, 14.571], [1.365, 2.961, 10.939], [3.972, 4.291, 11.581], [5.228, 10.557, 10.415], [10.469, 6.244, 17.647], [4.832, 4.661, 16.92], [1.195, 1.802, 13.845], [4.322, 2.522, 14.51], [1.183, 9.905, 16.877], [6.87, 7.904, 17.936], [9.751, 2.554, 18.075], [3.878, 5.494, 13.302], [7.19, 10.374, 13.092]]}, "run_times": ["melt and quench of 2 cells with the learned potential PET-MAD, 64 runs (160 atoms): 4,083 to 8,524 s each on 4 vCPUs (AMD EPYC).", "r²SCAN relaxation, 127 runs (160 atoms): 105 to 904 s each on 16 vCPUs (AMD EPYC, Intel Xeon).", "HSE06 single point, 4 runs (160 atoms): 442 to 1,433 s each on 16 vCPUs (AMD EPYC, Intel Xeon)."]}